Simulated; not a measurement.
{"formula": "Cr2O3", "space_group": "Pbcn", "property": "magnetic ground state among collinear orders", "method": {"name": "r²SCAN+U (U = 1 eV on Cr)", "program": "dft", "known_error": "On oxides and halides with a U in our tests, it told rightly whether a magnet has a net moment or is an antiferromagnet in 158 of 184, missed measured ordered moments by 0.3 μB on average, and gave an order to 10 of 11 that really have none. Its competing phases and elements may have used any of our builds. Put on one zero, their energies agreed within 0.13 meV per atom in nine of ten, but about one magnetic run in fifty ended in another state."}, "notes": ["The moments are spins alone, and a site's is that within a sphere whose radius is about 0.4 of its atom's shortest bond.", "In our tests on oxides, the gap in r²SCAN with a U missed measured ones by 0.5 eV on average, and was about as often too wide as too narrow."], "caution": "Some of these results are doubtful; see the notes after them.", "structure": {"cell": {"a": 7.188, "b": 5.031, "c": 5.207}, "sites": [["Cr", "8d", 0.1048, 0.2497, 0.0355], ["O", "4c", 0, 0.5524, 0.25], ["O", "8d", 0.152, 0.1083, 0.3952]], "relaxed_in": "r²SCAN+U (U = 1 eV on Cr)", "starting_structure": "a calculated one from the Alexandria database"}, "values": {"magnetic_order": "antiferromagnetic", "kind_of_order_is_decided_in_this_method": true, "net_moment_μB_per_formula_unit": 0.0, "site_moments_μB": {"Cr": [2.38, -2.38]}, "list_of_orders": [{"order": "the ground state's order (spins opposed in all of the Cr–Cr pairs at 2.73 Å, all at 2.97 Å, all at 3.26 Å and none at 3.62 Å)", "energy_meV_per_magnetic_atom": -15.3}, {"order": "spins opposed in all of the Cr–Cr pairs at 2.73 Å, all at 2.97 Å, none at 3.26 Å and 1/3 at 3.62 Å", "energy_meV_per_magnetic_atom": -10.0}, {"order": "spins opposed in 3/4 of the Cr–Cr pairs at 2.73 Å, 3/4 at 2.97 Å, 3/4 at 3.26 Å and 1/4 at 3.62 Å", "energy_meV_per_magnetic_atom": -5.2}, {"order": "spins opposed in half of the Cr–Cr pairs at 2.73 Å, half at 2.97 Å, half at 3.26 Å and 1/6 at 3.62 Å", "energy_meV_per_magnetic_atom": -4.0}, {"order": "parallel spins", "energy_meV_per_magnetic_atom": 0}]}, "ground_state": {"method": "r²SCAN+U", "program": "dft", "energy_above_hull_meV_per_atom": 50}, "notes_on_the_results": {"notes": ["By their coarse meshes of k-points, the list's energies can be several meV off.", "The crystal lies 50 meV per atom above another structure of this formula, a measured one (COD 9015000) in space group R-3c.", "Spins are opposed in all of the Cr–Cr pairs at 2.69 Å and in all at 2.96 Å. The spins form alternating (011) layers, 1.8 Å apart.", "This is the lowest state found from 32 collinear starts. The list's distances and energies, per Cr, are from rougher runs with fewer k-points, on the structure relaxed from parallel spins. With the two compared states relaxed and with the full k-points, this state lies 18.8 meV per Cr below parallel spins. The list leaves out further states, from −2.5 up."]}}